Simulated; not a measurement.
{"formula": "MgIn2S4", "space_group": "Imma", "property": "relaxed structure and ground state", "method": {"name": "r²SCANh", "program": "dft", "in_general": "The crystal is relaxed with density functional theory in a plane-wave PAW code, using r²SCANh, a hybrid of r²SCAN with a tenth of exact exchange, with spin. DFT starts from a learned potential's guess (PET-MAD or PET-OMat) where that lies near the starting structure, and from the starting structure too where the guess goes far. A few collinear magnetic orders are tried wherever a moment survives, and the relaxation keeps the starting symmetry unless such an order lowers it. All this is at 0 K, for perfectly ordered crystals, without zero-point energy, spin–orbit coupling, a Hubbard U or long-range dispersion forces. Here r²SCAN relaxes each crystal first and searches its magnetic orders. r²SCANh then relaxes it again on a coarser k-mesh, and its energy is corrected to the usual mesh by the change that r²SCAN shows between the two. That leaves an error of about 2 meV per atom in an insulator, and up to 20 in a metal. Where both functionals give a crystal no moments and a gap of over 0.15 eV, and r²SCAN shows that the coarser mesh displaces its structure, that is corrected in the same way.", "caveats": ["The real crystal is a cubic spinel that is mostly inverse, with Mg and In mixed on the octahedral sites. This is an ordered model of the wholly inverse one, in Imma, whose a and b axes lie at 45° to the cube's."]}, "structure": {"cell": {"a": 7.645, "b": 7.56, "c": 10.702}, "sites": [["Mg", "4a", 0, 0, 0], ["In", "4c", 0.25, 0.25, 0.25], ["In", "4e", 0, 0.25, 0.6152], ["S", "8h", 0, 0.0122, 0.242], ["S", "8i", 0.2287, 0.25, 0.0084]], "relaxed_in": "r²SCANh", "starting_structure": "a guess, made by putting its elements into the structure of NiFe2O4 from the Materials Project", "before_relaxation": {"space_group": "Imma", "cell": {"a": 7.584, "b": 7.587, "c": 10.657}, "sites": [["Mg", "4a", 0, 0, 0], ["In", "4c", 0.25, 0.25, 0.25], ["In", "4e", 0, 0.25, 0.6225], ["S", "8h", 0, 0.0135, 0.2477], ["S", "8i", 0.2404, 0.25, 0.0084]]}}, "values": {"volume_Å3_per_atom": 22.09, "density_g_per_cm3": 4.1, "formation_energy_eV_per_atom": -1.071, "band_gap_eV": 2.13, "least_direct_gap_eV": 2.13, "magnetic_order": "none"}, "notes_on_the_results": {"notes": ["Relaxed MgIn₂S₄: space group Imma, 14 atoms in the primitive cell, 22.09 Å³ per atom, 4.10 g/cm³", "Neighbours: Mg has 6 S (4 at 2.58 and 2 at 2.59 Å) [MgS₆ octahedron, angles 85 to 95°]. In1 has 6 S (2 at 2.59 and 4 at 2.63 Å) [InS₆ octahedron, angles 86 to 94°]. In2 has 4 S (2 at 2.46 and 2 at 2.50 Å) [InS₄ tetrahedron, angles 105 to 115°]. S1 has 3 In (1 at 2.50 and 2 at 2.63 Å) and 1 Mg at 2.59 Å. S2 has 2 In at 2.46 and 2.59 Å and 2 Mg at 2.58 Å. The shortest Mg–Mg distance is 3.78 Å, Mg–In 3.79 Å and In–In 3.82 Å.", "Formation energy: −1.071 eV per atom, from hcp Mg (space group P6_3/mmc), tetragonal In (space group I4/mmm) and orthorhombic S₈ (space group Fddd).", "Magnetism: no moments.", "r²SCAN had relaxed the crystal to 22.25 Å³ per atom.", "Band gap (r²SCANh): 2.13 eV, direct, at Γ. On this structure r²SCAN's gap is 1.55 eV, and direct."]}, "run_times": {"this_calculation": ["The learned potential PET-MAD, first guess at the structure, which DFT may not use (14 atoms): 12 s on 4 vCPUs (Intel Xeon).", "r²SCAN single point, 4 runs (14 atoms): from 6 s (16 k-points) to 11 s (5×5×5 k-mesh) on 4 vCPUs (AMD EPYC), summing to 36 s.", "r²SCAN relaxation (14 atoms, 3×3×3 k-mesh, 4 steps): 7 s on 4 vCPUs (AMD EPYC).", "r²SCANh relaxation (14 atoms, 16 k-points, 5 steps): 29 s on 16 vCPUs (AMD EPYC).", "r²SCAN single point with band energies (14 atoms, 3×3×3 k-mesh, bands at 55 k-points): 6 s on 16 vCPUs (AMD EPYC).", "r²SCAN single point with band energies, 2 runs (14 atoms, 3×3×3 k-mesh): 6 s (bands at 15 k-points) and 10 s (bands at 33 k-points) on 4 vCPUs (AMD EPYC).", "r²SCANh single point with band energies (14 atoms, 3×3×3 k-mesh, bands at 3 k-points): 15 s on 16 vCPUs (AMD EPYC).", "Together these used 18 vCPU-minutes."]}}